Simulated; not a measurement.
{"formula": "BaSn3Sb2", "space_group": "C2/m", "property": "band gap", "method": {"name": "HSE06, without phonons or spin–orbit coupling, but for the values that name the coupling", "program": "dft", "known_error": "In our tests HSE06 closed several narrow gaps, of up to 0.3 eV, and an optical one of 0.75 eV. A zero can also be false where the real crystal has a lower symmetry."}, "caution": "The crystal's structure or ground state is in some doubt; see the notes after the results.", "structure": {"cell": {"a": 19.251, "b": 4.32, "c": 9.641, "beta": 106.97}, "sites": [["Ba", "4i", 0.1191, 0, 0.0776], ["Sn", "4i", 0.0576, 0, 0.4112], ["Sn", "4i", 0.2998, 0, 0.5866], ["Sn", "4i", 0.3623, 0, 0.3212], ["Sb", "4i", 0.2286, 0, 0.8313], ["Sb", "4i", 0.5131, 0, 0.7928]], "relaxed_in": "r²SCAN+rVV10", "starting_structure": "a calculated one from the Alexandria database"}, "values": {"band_gap_eV": 0.0, "band_gap_with_spin_orbit_eV": 0.0}, "ground_state": {"method": "r²SCAN+rVV10", "program": "dft", "energy_above_hull_meV_per_atom": 79, "band_gap_eV": 0.0, "band_gap_with_spin_orbit_eV": 0.0, "magnetic_order": "none"}, "notes_on_the_results": {"notes": ["When HSE06 is made self-consistent with spin–orbit coupling, there is still no gap.", "The remaining notes are on the crystal's structure and ground state.", "The crystal's relaxation moved far from the starting structure."]}, "run_times": {"this_property": ["HSE06 single point with band energies (12 atoms, 60 k-points, bands at 9 k-points): 55 s on 32 vCPUs (Intel Xeon).", "r²SCAN+SOC single point with band energies (12 atoms, 80 k-points, with a search for the band edges over many further k-points): 1.8 min on 16 vCPUs (Intel Xeon).", "HSE06+SOC single point with band energies (12 atoms, 60 k-points, bands at 4 k-points): 12 min on 16 vCPUs (Intel Xeon).", "r²SCAN single point (12 atoms, 24 k-points): 14 s on 4 vCPUs (Intel Xeon).", "r²SCAN single point (12 atoms, 240 k-points): 23 s on 16 vCPUs (Intel Xeon).", "r²SCAN single point with band energies (12 atoms, 108 k-points, bands at 178 k-points): 30 s on 16 vCPUs (Intel Xeon).", "Together these used 4.5 vCPU-hours."]}}